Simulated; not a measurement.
{"material": "amorphous Si₆₅H₃₅ at 2.146 g/cm³", "nominal_atomic_percent": {"H": 35.0, "Si": 65.0}, "how_its_cells_were_made": "Learned potentials (NEPs) cooled 6 melts of about 132 atoms (starting temperature 1800 to 2300 K) at 4.6 to 65 K/ps, at the stated density. Of several coolings of each, the amorphous one of lowest energy was annealed by the learned potential PET-MAD. The amorphous ones were 6 from NEP89. VASP, in r²SCAN+rVV10 without spin, then relaxed each glass's atoms at 0 K. Springs hindered gas molecules from forming while it was hot. The density is an input. So fast a quench leaves far more dangling bonds than a real film has, and the composition may really crystallise or unmix.", "cell": "Number 1 of 6. One cell's values scatter about the glass's.", "atoms_in_the_cell": {"H": 46, "Si": 85}, "structure": {"method": "A learned potential's quench, last relaxed in r²SCAN+rVV10 by our DFT code.", "cubic_cell_side_angstrom": 12.349, "positions_angstrom": {"H": [[4.5, 10.24, 8.11], [3.71, 10.54, 10.58], [5.97, 2.71, 6.02], [1.93, 0.44, 0.28], [3.99, 1.59, 9.39], [7.71, 3.43, 7.6], [0.29, 8.32, 11.9], [7.51, 4.82, 11.16], [11.18, 12.23, 10.28], [11.83, 6.62, 0.97], [10.02, 4.6, 10.7], [8.0, 3.4, 9.96], [0.45, 3.93, 10.23], [9.93, 3.7, 8.52], [6.17, 4.69, 9.44], [6.16, 0.15, 4.85], [2.99, 9.22, 8.67], [8.34, 0.4, 5.74], [8.96, 2.28, 6.45], [7.66, 8.2, 8.94], [12.04, 5.23, 11.79], [0.0, 3.32, 11.81], [2.68, 11.12, 8.38], [1.19, 4.64, 0.96], [2.56, 8.33, 0.03], [3.75, 8.47, 1.92], [5.59, 7.15, 10.26], [4.16, 1.85, 7.21], [7.72, 5.92, 9.7], [11.95, 10.77, 0.84], [4.91, 3.52, 3.89], [2.39, 0.68, 9.88], [8.14, 6.38, 0.41], [9.52, 3.06, 11.3], [8.82, 3.97, 4.7], [2.98, 4.09, 11.74], [6.08, 7.01, 5.98], [6.44, 1.08, 7.23], [1.14, 10.37, 11.79], [4.75, 7.82, 8.38], [8.1, 5.74, 7.82], [3.98, 3.7, 9.22], [0.33, 1.38, 10.81], [4.95, 11.96, 6.62], [1.9, 2.3, 7.93], [6.47, 9.58, 9.24]], "Si": [[6.73, 10.41, 11.72], [0.38, 6.96, 6.46], [4.56, 12.06, 1.18], [8.09, 7.73, 12.13], [0.92, 0.45, 9.82], [10.2, 2.16, 5.63], [1.48, 3.61, 7.35], [7.5, 2.52, 2.7], [3.81, 11.0, 3.13], [2.71, 6.56, 6.34], [9.08, 10.44, 11.37], [8.63, 5.42, 4.95], [5.73, 2.46, 11.9], [3.89, 0.62, 6.42], [2.25, 4.08, 3.74], [0.4, 1.46, 5.33], [8.87, 0.69, 8.7], [2.17, 11.68, 7.11], [3.08, 4.34, 5.85], [0.24, 9.14, 7.06], [4.07, 2.05, 1.15], [1.15, 1.11, 1.37], [5.13, 6.75, 11.62], [6.32, 4.7, 12.02], [8.24, 11.17, 3.0], [0.82, 8.38, 2.7], [6.91, 9.78, 6.09], [11.31, 6.02, 8.06], [8.96, 8.52, 6.45], [6.34, 5.74, 5.23], [10.44, 11.98, 7.32], [6.41, 8.19, 2.73], [0.69, 4.88, 9.11], [0.01, 4.76, 3.95], [7.61, 1.54, 0.64], [1.56, 8.96, 8.98], [1.95, 6.78, 9.67], [11.9, 8.1, 0.81], [6.04, 8.52, 0.48], [9.71, 6.71, 3.34], [5.89, 5.92, 2.98], [10.33, 8.92, 4.56], [9.59, 5.37, 1.39], [6.89, 11.77, 1.22], [5.26, 2.29, 3.13], [3.84, 6.64, 8.35], [0.25, 0.49, 7.57], [11.86, 2.53, 0.61], [11.95, 3.63, 5.95], [4.69, 11.45, 11.25], [0.6, 10.51, 10.41], [7.37, 4.63, 1.76], [10.24, 12.28, 2.98], [2.82, 7.01, 11.75], [6.63, 0.27, 8.46], [7.44, 11.79, 5.07], [9.24, 6.21, 6.99], [3.65, 5.4, 2.45], [5.25, 9.4, 4.38], [5.32, 4.0, 6.38], [10.79, 9.54, 10.06], [9.74, 9.03, 0.74], [9.8, 0.16, 10.72], [9.68, 2.17, 3.38], [1.92, 1.78, 3.48], [10.63, 5.62, 11.59], [11.02, 3.77, 2.35], [8.63, 3.0, 8.68], [10.6, 7.26, 9.94], [9.76, 1.88, 12.17], [12.23, 11.65, 2.01], [3.89, 0.75, 4.15], [11.96, 7.11, 4.23], [4.97, 4.61, 8.58], [2.93, 7.57, 2.81], [5.97, 10.41, 8.12], [1.72, 10.06, 5.56], [3.29, 8.34, 5.0], [2.54, 5.02, 0.47], [5.18, 1.08, 10.11], [8.7, 8.89, 2.81], [1.43, 10.52, 3.34], [11.01, 12.29, 5.15], [8.29, 7.26, 9.89], [10.45, 9.75, 7.77]]}}, "density": {"method": "It's an input.", "g_per_cm3": 2.15}, "pressure": {"method": "The static pressure at that density, in r²SCAN+rVV10 by our DFT code.", "known_error": "It was within 1.5 GPa of VASP's in 19 films. It depends on the quench, and isn't a prediction of a deposited film's stress.", "gpa": 5.3}, "thermal_conductivity": {"method": "Calculated by the harmonic theory of Allen and Feldman, in r²SCAN+rVV10 without spin, by our plane-wave PAW DFT code. That relaxed the cell's atoms again at its volume, to 0.003 eV/Å, and found its force constants by perturbation theory, at 500 eV and the k-point (¼, ¼, ¼). They were interpolated to 4×4×4 wavevectors, with the long-ranged forces of the Born charges. A mode's diffusivity sums its couplings to the others by the heat flux, and we gave that sum's delta function a Gaussian's standard deviation of 1.1 meV, which is four spacings of the lower half of the modes. The modes have Bose–Einstein statistics, and the structure is frozen at every temperature. Anharmonicity, the long free paths of sound waves, any electrons' heat and a film's interfaces are left out.", "known_error": "It failed its check, and can read far too low. For 17 films of silicon nitride, silicon and carbon at room temperature, it gave a median 0.7 of the measured value, and 0.4 to 1.0 for eight in ten. It told them apart no better than one constant does. Hydrogenated silicon came out at a third of the measured value, and a bulk diamond-like carbon at under a tenth. Three carbon films read 0.8 to 1.5 at room temperature, and 0.4 to 0.9 at 100 K.", "at_300_k_w_per_m_k": 0.542, "along_x_y_and_z_at_300_k_w_per_m_k": [0.584, 0.52, 0.523], "by_temperature_w_per_m_k": {"100 K": 0.328, "150 K": 0.421, "200 K": 0.479, "250 K": 0.517, "300 K": 0.542, "400 K": 0.572, "500 K": 0.588, "600 K": 0.597}}, "dielectric_response": {"method": "Perturbation theory in r²SCAN+rVV10 by our DFT code, on a shifted 2×2×2 mesh, with the ions' part from the harmonic modes at Γ. One soft mode can dominate that part in a cell.", "known_error": "These weren't checked against measurements, and defect levels in a quenched cell's gap can inflate them. In 16 cells the electronic constant was a median 7% above that of a method in VASP, and the static one 11%.", "electronic_dielectric_constant": 12.7, "static_dielectric_constant": 14.7, "mean_born_charges_e": {"H": -0.6, "Si": 0.32}}, "run_times": ["r²SCAN+rVV10 relaxation, perturbation theory with a field and Allen–Feldman sums in our DFT code (131 atoms): 1,764 s on 16 vCPUs (AMD EPYC)."]}